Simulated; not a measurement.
{"formula": "La2RhZn4Ga3", "space_group": "P-4m2", "property": "optical response and colour of a metal", "method": {"name": "r²SCAN", "program": "dft", "known_error": "In our tests on 21 metals, its reflectance near 633 nm missed the measured one by 4 percentage points in the median, but by 19 to 28 in copper, TiN and AuAl₂, and in an earlier test by 38 in VN."}, "notes": ["The spectrum is that of independent particles, without local fields or spin–orbit coupling. The free electrons' damping isn't calculated, but taken as 0.1 eV. The transitions between bands are smeared by 0.1 eV, and their lifetimes, which would smooth peaks and dips, are left out.", "A reflectance is a flat surface's at normal incidence, and the colour is that of its mirror reflection in daylight. They and ε are means over polarisations. The film is free-standing and has that mean ε, and the sunlight is AM1.5G. The sphere is far smaller than the wavelength, and a value for a range is a mean over photon energy.", "r²SCAN misplaces the f levels of La, so the transitions from or to them are unreliable.", "The lowest plasmon is taken as the first energy at which ε₁ rises through zero with an ε₂ under 2, or under 5 if that zero is sharp. The strongest peak of energy loss can lie far higher. Over 8 eV ε₁ often grazes zero, so the plasmon can be many eV wide, and another zero could have counted. Its energy hasn't been tested against measurement."], "structure": {"cell": {"a": 4.328, "c": 10.267}, "sites": [["La", "2g", 0, 0.5, 0.2433], ["Rh", "1a", 0, 0, 0], ["Zn", "1c", 0.5, 0.5, 0.5], ["Zn", "1d", 0, 0, 0.5], ["Zn", "2g", 0, 0.5, 0.8747], ["Ga", "1b", 0.5, 0.5, 0], ["Ga", "2g", 0, 0.5, 0.6334]], "relaxed_in": "r²SCAN", "starting_structure": "a calculated one from the Alexandria database"}, "values": {"unscreened_plasma_energy_of_free_electrons_eV": 4.03, "least_unscreened_plasma_energy_over_polarisations_eV": 3.56, "polarisation_of_plasmon_and_onset": "across c", "lowest_plasmon_eV": 13.17, "interband_onset_eV": null, "reflectance_percent": {"450 nm": 52, "550 nm": 57, "633 nm": 60, "650 nm": 61}, "permittivity_at_633_nm": {"ε1": -6.5, "ε2": 21}, "interband_ε2": {"0.5 eV": 64, "0.75 eV": 53, "1 eV": 35, "1.25 eV": 32, "1.5 eV": 29, "2 eV": 20, "3 eV": 13, "5 eV": 7.7}, "plasmonic_quality_−ε1/ε2_at_633_nm": 0.31, "colour_CIELAB": {"L*": 80, "a*": 1, "b*": 5, "C*": 5}, "sunlight_absorbed_by_an_opaque_piece_percent": 39, "daylight_through_a_10_nm_film_percent": 24, "width_of_hyperbolic_range_eV": 0.0, "absorption_of_a_small_sphere_in_water_um2_per_um3": {"400 to 700 nm": 17, "700 to 1350 nm": 4.6}, "mean_interband_ε2_from_800_to_2500_nm": 41}, "ground_state": {"method": "r²SCAN", "program": "dft", "energy_above_hull_meV_per_atom": 78, "magnetic_order": "none"}, "notes_on_the_results": {"notes": ["The free electrons' plasma energy is 4.03 eV (4.2 across c and 3.6 along c). The plasmon is given for light polarised across c, where the crystal conducts best. That polarisation's ε₁ first rises through zero at 1.40 eV, but with an ε₂ of 31 that is too damped to count as a plasmon. The lowest zero that is sharp, or has little loss, is the plasmon at 13.17 eV.", "For light polarised across c, the ε₂ of the transitions between bands is already over 1 at 0.3 eV, the lowest energy that is looked at, so no onset is given. A clear window, in which it stays under 1 just above the plasmon, is looked for only where the plasmon lies under 5 eV.", "At 633 nm, depending on the polarisation, it reflects 63% across c and 54% along c, a contrast of 9 points.", "The absorption of a small sphere of it in water has no strong, clear peak between 0.5 and 5 eV, but rises to 69 μm² per μm³ by 5 eV. The sphere's plasmon needs ε₁ near −3.5 and a small ε₂.", "From 2.51 eV to 2.87 eV, ε₁ is negative for one polarisation and positive for another. But to count as hyperbolic it has to be larger in size than ε₂ in both, and no such range is 0.05 eV wide. Within that stretch it comes nearest at 2.72 eV, where ε is −4.9 + 14i across c and 1.9 + 14i along c."]}, "run_times": {"this_property": ["r²SCAN single point with independent-particle optics (10 atoms, 294 k-points, 147-point k-mesh for the optics, 150 bands, k·p interpolation between the k-points): 85 s on 4 vCPUs (AMD EPYC)."]}}